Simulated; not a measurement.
{"material": "NaTaO₃/KTaO₃ on CaSnO₃(001)", "family": "junctions of perovskite oxides", "design": {"substrate": "CaSnO3", "face": "001", "first": "NaTaO3", "second": "KTaO3"}, "junction": "NaTaO₃/KTaO₃ on CaSnO₃(001)", "structure": "perovskite", "substrate": "CaSnO₃", "face": "(001)", "method": {"program": "dft", "version": "0.2.0 for most permittivities and relaxations of superlattices", "settings": "PAW at 520 eV. Each layer is relaxed in r²SCAN as a strained bulk crystal. Its band edges are those of a dielectric-dependent hybrid, which is PBE0 with its share of exact exchange set once to the inverse of the layer's electronic permittivity in r²SCAN. r²SCAN adds the shifts from a finer k-mesh and from spin–orbit coupling. The potentials at the atoms of an r²SCAN superlattice line up the two layers, whose middles are held while the interfaces relax, and the barriers are the mean of its two interfaces'."}, "check_against_measurements": {"summary": "The barrier for holes was compared with five measured junctions (Schafranek et al., 2011; Treske et al., 2015; Baniecki et al., 2017; Kim et al., 2019; Hoffmann et al., 2026), which are too few for a verdict. Two of the five are photoemission values that their authors think 0.3 and 0.4 eV too small, and two more junctions were left out since laboratories disagree. Its mean error was 0.58 eV in a value, more than the measured values' mean size of 0.34 eV, and 0.43 eV in a change between two junctions, which beats predicting no change (0.73 eV) only through one of the five. Two barriers calculated as 1.1 eV were measured as 0.16 and 0.30 eV, and one calculated as −0.54 eV as 0.15 eV. HSE06, which hadn't been chosen beforehand, did better on the same five, with 0.37 eV in a value and 0.16 eV in a change. The barrier for electrons did worse than predicting no change, with a mean error of 1.2 eV on six junctions, whose values were derived from valence offsets and gaps, or from tunnelling fits that their authors call underestimates (Kim et al., 2017 and 2019; Cho et al., 2021). Alloys and the gaps are unchecked.", "properties": {"barrier for holes": {"bar": "missed, with too few cases, an error in a change of 0.43 eV, against a bar of 0.35 and 0.73 for predicting no change, and an error in a value of 0.58 eV, against a bar of 0.17", "least_change_taken_as_resolved": "0.75 eV"}}, "failed": {"barrier for electrons": "an error in a change of 0.83 eV, against a bar of 0.13 and 0.27 for predicting no change"}}, "warnings": "An alloy is one small ordered cell, the interfaces are undoped, and the atoms don't vibrate. Whether a layer could be grown, or would relax its strain, separate or take another structure, is untested. Each bulk layer keeps a centre of inversion, so a ferroelectric is calculated unpolarised. The superlattice's free planes can polarise. In five junctions with a titanate, barring their moves in the plane changed the r²SCAN line-up by up to 0.05 eV. Relaxed in the DFT code's r²SCAN, eleven alloys' lattice constants lay from 0.1% below to 0.8% above the interpolated ones, so an alloy's strains can be out by that much. Two B cations in equal amounts are in rock-salt order, whose gap may be far from a random alloy's. The layers share an AO plane at one interface and a BO₂ plane at the other, and the barriers are the mean of the two. Those planes leave no charge even where the cations' valences differ, so any electron gas is left out.", "definitions": "The barrier for electrons is the second layer's conduction edge less the first's, and that for holes is the first's valence edge less the second's. Of the four methods, the last is the result, and the only one that the check against measurements speaks of. The substrate only sets the lattice in the plane. Strain is positive under tension, against a lattice that in an alloy is interpolated linearly between calculated ones.", "barriers_from_the_first_layer_into_the_second_eV": {"r²SCAN": {"electrons": -0.339, "holes": 0.045}, "HSE06": {"electrons": -0.369, "holes": 0.065}, "dielectric-dependent hybrid": {"electrons": -0.383, "holes": 0.033}, "that hybrid with spin–orbit coupling": {"electrons": -0.408, "holes": 0.027}}, "calculated_alignment": "between straddling and staggered, as one barrier is under 0.1 eV", "layers": [{"material": "NaTaO₃", "is_an_ordered_model_of_an_alloy": false, "strains_along_the_cell_vectors_in_the_plane_percent": [1.88, 1.88], "principal_strains_in_the_plane_percent": [1.88, 1.88], "strain_along_the_growth_percent": -0.41, "mean_bonds_A": {"Ta–O": 1.991}, "mean_B_O_B_angles_degrees": {"in the plane": 162.9, "across the plane": 157.1}, "electronic_permittivity_r2scan": 4.75, "share_of_exact_exchange": 0.21, "orbitals_of_the_edges_r2scan": {"valence": {"O 2p": 0.998}, "conduction": {"O 2p": 0.023, "Ta 5d": 0.973}}, "gap_eV": {"r²SCAN": 2.944, "HSE06": 3.91, "dielectric-dependent hybrid": 4.308, "that hybrid with spin–orbit coupling": 4.192}, "structure_before_relaxing_A": {"symbols": ["O", "O", "O", "O", "O", "O", "O", "O", "O", "O", "O", "O", "Ta", "Ta", "Ta", "Ta", "Na", "Na", "Na", "Na"], "cell": [[5.593, 0.0, 0.0], [0.0, 5.593, 0.0], [0.0, 0.0, 7.678882]], "positions": [[1.258425, 1.538075, -0.191948], [4.054925, 1.258425, 0.191948], [1.538075, 4.334575, -0.191948], [4.334575, 4.054925, 0.191948], [0.279685, 0.0, 1.91972], [2.516815, 2.7965, 1.91972], [1.258425, 1.538075, 4.031389], [4.054925, 1.258425, 3.647493], [1.538075, 4.334575, 4.031389], [4.334575, 4.054925, 3.647493], [-0.279685, 0.0, 5.759161], [3.076185, 2.7965, 5.759161], [0.0, 0.0, 0.0], [2.7965, 2.7965, 0.0], [0.0, 0.0, 3.839441], [2.7965, 2.7965, 3.839441], [2.7965, 0.0, 1.91972], [0.0, 2.7965, 1.91972], [2.7965, 0.0, 5.759161], [0.0, 2.7965, 5.759161]]}, "structure_after_relaxing_A": {"symbols": ["O", "O", "O", "O", "O", "O", "O", "O", "O", "O", "O", "O", "Ta", "Ta", "Ta", "Ta", "Na", "Na", "Na", "Na"], "cell": [[5.593, 0.0, 0.0], [0.0, 5.593, 0.0], [0.0, 0.0, 7.733414]], "positions": [[1.316158, 1.479528, 7.459664], [4.112658, 1.316972, 0.27375], [1.480342, 4.276028, 7.459664], [4.276842, 4.113472, 0.27375], [0.390126, 0.03249, 1.933353], [2.406374, 2.82899, 1.933353], [1.316158, 1.479528, 4.140456], [4.112658, 1.316972, 3.592957], [1.480342, 4.276028, 4.140456], [4.276842, 4.113472, 3.592957], [5.202874, -0.03249, 5.80006], [3.186626, 2.76401, 5.80006], [0.0, 0.0, 0.0], [2.7965, 2.7965, 0.0], [0.0, 0.0, 3.866707], [2.7965, 2.7965, 3.866707], [2.835055, -0.063316, 1.933353], [-0.038555, 2.733184, 1.933353], [2.757945, 0.063316, 5.80006], [0.038555, 2.859816, 5.80006]]}}, {"material": "KTaO₃", "is_an_ordered_model_of_an_alloy": false, "strains_along_the_cell_vectors_in_the_plane_percent": [-0.89, -0.89], "principal_strains_in_the_plane_percent": [-0.89, -0.89], "strain_along_the_growth_percent": 0.32, "mean_bonds_A": {"Ta–O": 1.985}, "mean_B_O_B_angles_degrees": {"in the plane": 179.9, "across the plane": 179.9}, "electronic_permittivity_r2scan": 4.89, "share_of_exact_exchange": 0.205, "orbitals_of_the_edges_r2scan": {"valence": {"O 2p": 1.0}, "conduction": {"Ta 5d": 1.0}}, "gap_eV": {"r²SCAN": 2.651, "HSE06": 3.606, "dielectric-dependent hybrid": 3.957, "that hybrid with spin–orbit coupling": 3.811}, "structure_before_relaxing_A": {"symbols": ["O", "O", "O", "O", "O", "O", "O", "O", "O", "O", "O", "O", "Ta", "Ta", "Ta", "Ta", "K", "K", "K", "K"], "cell": [[5.593, 0.0, 0.0], [0.0, 5.593, 0.0], [0.0, 0.0, 8.022727]], "positions": [[1.258425, 1.538075, -0.200578], [4.054925, 1.258425, 0.200578], [1.538075, 4.334575, -0.200578], [4.334575, 4.054925, 0.200578], [0.279636, 0.0, 2.005682], [2.516864, 2.7965, 2.005682], [1.258425, 1.538075, 4.211942], [4.054925, 1.258425, 3.810785], [1.538075, 4.334575, 4.211942], [4.334575, 4.054925, 3.810785], [-0.279636, 0.0, 6.017045], [3.076136, 2.7965, 6.017045], [0.0, 0.0, 0.0], [2.7965, 2.7965, 0.0], [0.0, 0.0, 4.011364], [2.7965, 2.7965, 4.011364], [2.7965, 0.0, 2.005682], [0.0, 2.7965, 2.005682], [2.7965, 0.0, 6.017045], [0.0, 2.7965, 6.017045]]}, "structure_after_relaxing_A": {"symbols": ["O", "O", "O", "O", "O", "O", "O", "O", "O", "O", "O", "O", "Ta", "Ta", "Ta", "Ta", "K", "K", "K", "K"], "cell": [[5.593, 0.0, 0.0], [0.0, 5.593, 0.0], [0.0, 0.0, 8.005822]], "positions": [[1.397647, 1.398846, 8.005087], [4.194147, 1.397654, 0.000735], [1.398853, 4.195346, 8.005087], [4.195353, 4.194154, 0.000735], [0.000915, 0.000107, 2.001455], [2.795585, 2.796607, 2.001455], [1.397647, 1.398846, 4.003646], [4.194147, 1.397654, 4.002176], [1.398853, 4.195346, 4.003646], [4.195353, 4.194154, 4.002176], [5.592085, -0.000107, 6.004366], [2.797415, 2.796393, 6.004366], [0.0, -0.0, 0.0], [2.7965, 2.7965, 0.0], [-0.0, -0.0, 4.002911], [2.7965, 2.7965, 4.002911], [2.796553, -3e-06, 2.001455], [-5.3e-05, 2.796497, 2.001455], [2.796447, 3e-06, 6.004366], [5.3e-05, 2.796503, 6.004366]]}}], "superlattice": {"thicknesses_A": {"KTaO₃": 22.0, "NaTaO₃": 25.1}, "atoms_held": [1, 3, 6, 8, 11, 14, 17, 20, 23, 26, 29, 31, 34, 36, 39, 42, 45, 48, 51, 53, 56, 59, 63, 66, 70, 73, 76, 79, 82, 85, 89, 92, 95, 98, 102, 105, 108, 111, 115, 118], "structure_before_relaxing_A": {"symbols": ["O", "O", "O", "O", "O", "O", "O", "O", "O", "O", "O", "O", "O", "O", "O", "O", "O", "O", "O", "O", "O", "O", "O", "O", "O", "O", "O", "O", "O", "O", "O", "O", "O", "Ta", "Ta", "Ta", "Ta", "Ta", "Ta", "Ta", "Ta", "Ta", "Ta", "Ta", "K", "K", "K", "K", "K", "K", "K", "K", "K", "K", "K", "O", "O", "O", "O", "O", "O", "O", "O", "O", "O", "O", "O", "O", "O", "O", "O", "O", "O", "O", "O", "O", "O", "O", "O", "O", "O", "O", "O", "O", "O", "O", "O", "O", "O", "O", "O", "O", "O", "O", "Ta", "Ta", "Ta", "Ta", "Ta", "Ta", "Ta", "Ta", "Ta", "Ta", "Ta", "Ta", "Ta", "Na", "Na", "Na", "Na", "Na", "Na", "Na", "Na", "Na", "Na", "Na", "Na", "Na"], "cell": [[5.593, 0.0, 0.0], [0.0, 5.593, 0.0], [0.0, 0.0, 47.149606]], "positions": [[1.397647, 1.398846, 47.148871], [1.397647, 1.398846, 8.005087], [1.397647, 1.398846, 16.010909], [4.194147, 1.397654, 8.006557], [4.194147, 1.397654, 16.012379], [1.398853, 4.195346, 47.148871], [1.398853, 4.195346, 8.005087], [1.398853, 4.195346, 16.010909], [4.195353, 4.194154, 8.006557], [4.195353, 4.194154, 16.012379], [0.000915, 0.000107, 2.001455], [0.000915, 0.000107, 10.007277], [0.000915, 0.000107, 18.013099], [2.795585, 2.796607, 2.001455], [2.795585, 2.796607, 10.007277], [2.795585, 2.796607, 18.013099], [1.397647, 1.398846, 4.003646], [1.397647, 1.398846, 12.009468], [1.397647, 1.398846, 20.01529], [4.194147, 1.397654, 4.002176], [4.194147, 1.397654, 12.007998], [4.194147, 1.397654, 20.01382], [1.398853, 4.195346, 4.003646], [1.398853, 4.195346, 12.009468], [1.398853, 4.195346, 20.01529], [4.195353, 4.194154, 4.002176], [4.195353, 4.194154, 12.007998], [4.195353, 4.194154, 20.01382], [5.592085, 5.592893, 6.004366], [5.592085, 5.592893, 14.010188], [2.797415, 2.796393, 6.004366], [2.797415, 2.796393, 14.010188], [2.797415, 2.796393, 22.01601], [-0.0, -0.0, 0.0], [-0.0, -0.0, 8.005822], [-0.0, -0.0, 16.011644], [2.7965, 2.7965, 8.005822], [2.7965, 2.7965, 16.011644], [-0.0, -0.0, 4.002911], [-0.0, -0.0, 12.008733], [-0.0, -0.0, 20.014555], [2.7965, 2.7965, 4.002911], [2.7965, 2.7965, 12.008733], [2.7965, 2.7965, 20.014555], [2.796553, 5.592997, 2.001455], [2.796553, 5.592997, 10.007277], [2.796553, 5.592997, 18.013099], [5.592947, 2.796497, 2.001455], [5.592947, 2.796497, 10.007277], [5.592947, 2.796497, 18.013099], [2.796447, 3e-06, 6.004366], [2.796447, 3e-06, 14.010188], [5.3e-05, 2.796503, 6.004366], [5.3e-05, 2.796503, 14.010188], [5.3e-05, 2.796503, 22.01601], [1.316158, 1.479528, 23.675614], [1.316158, 1.479528, 31.409028], [1.316158, 1.479528, 39.142442], [4.112658, 1.316972, 24.223114], [4.112658, 1.316972, 31.956528], [4.112658, 1.316972, 39.689942], [4.112658, 1.316972, 0.27375], [1.480342, 4.276028, 23.675614], [1.480342, 4.276028, 31.409028], [1.480342, 4.276028, 39.142442], [4.276842, 4.113472, 24.223114], [4.276842, 4.113472, 31.956528], [4.276842, 4.113472, 39.689942], [4.276842, 4.113472, 0.27375], [0.390126, 0.03249, 25.882717], [0.390126, 0.03249, 33.616131], [0.390126, 0.03249, 41.349545], [2.406374, 2.82899, 25.882717], [2.406374, 2.82899, 33.616131], [2.406374, 2.82899, 41.349545], [1.316158, 1.479528, 28.08982], [1.316158, 1.479528, 35.823234], [1.316158, 1.479528, 43.556648], [4.112658, 1.316972, 27.542321], [4.112658, 1.316972, 35.275735], [4.112658, 1.316972, 43.009149], [1.480342, 4.276028, 28.08982], [1.480342, 4.276028, 35.823234], [1.480342, 4.276028, 43.556648], [4.276842, 4.113472, 27.542321], [4.276842, 4.113472, 35.275735], [4.276842, 4.113472, 43.009149], [5.202874, 5.56051, 22.01601], [5.202874, 5.56051, 29.749424], [5.202874, 5.56051, 37.482838], [5.202874, 5.56051, 45.216252], [3.186626, 2.76401, 29.749424], [3.186626, 2.76401, 37.482838], [3.186626, 2.76401, 45.216252], [-0.0, -0.0, 23.949364], [-0.0, -0.0, 31.682778], [-0.0, -0.0, 39.416192], [2.7965, 2.7965, 23.949364], [2.7965, 2.7965, 31.682778], [2.7965, 2.7965, 39.416192], [2.7965, 2.7965, 0.0], [-0.0, -0.0, 27.816071], [-0.0, -0.0, 35.549485], [-0.0, -0.0, 43.282899], [2.7965, 2.7965, 27.816071], [2.7965, 2.7965, 35.549485], [2.7965, 2.7965, 43.282899], [2.835055, 5.529684, 25.882717], [2.835055, 5.529684, 33.616131], [2.835055, 5.529684, 41.349545], [5.554445, 2.733184, 25.882717], [5.554445, 2.733184, 33.616131], [5.554445, 2.733184, 41.349545], [2.757945, 0.063316, 22.01601], [2.757945, 0.063316, 29.749424], [2.757945, 0.063316, 37.482838], [2.757945, 0.063316, 45.216252], [0.038555, 2.859816, 29.749424], [0.038555, 2.859816, 37.482838], [0.038555, 2.859816, 45.216252]]}, "structure_after_relaxing_A": {"symbols": ["O", "O", "O", "O", "O", "O", "O", "O", "O", "O", "O", "O", "O", "O", "O", "O", "O", "O", "O", "O", "O", "O", "O", "O", "O", "O", "O", "O", "O", "O", "O", "O", "O", "Ta", "Ta", "Ta", "Ta", "Ta", "Ta", "Ta", "Ta", "Ta", "Ta", "Ta", "K", "K", "K", "K", "K", "K", "K", "K", "K", "K", "K", "O", "O", "O", "O", "O", "O", "O", "O", "O", "O", "O", "O", "O", "O", "O", "O", "O", "O", "O", "O", "O", "O", "O", "O", "O", "O", "O", "O", "O", "O", "O", "O", "O", "O", "O", "O", "O", "O", "O", "Ta", "Ta", "Ta", "Ta", "Ta", "Ta", "Ta", "Ta", "Ta", "Ta", "Ta", "Ta", "Ta", "Na", "Na", "Na", "Na", "Na", "Na", "Na", "Na", "Na", "Na", "Na", "Na", "Na"], "cell": [[5.593, 0.0, 0.0], [0.0, 5.593, 0.0], [0.0, 0.0, 47.149606]], "positions": [[1.40164, 1.395524, 47.0229], [1.397647, 1.398846, 8.005087], [1.397307, 1.399813, 15.997326], [4.194147, 1.397654, 8.006557], [4.194244, 1.399932, 16.019718], [1.394799, 4.19201, 47.022868], [1.398853, 4.195346, 8.005087], [1.39729, 4.196164, 15.995589], [4.195353, 4.194154, 8.006557], [4.194048, 4.196265, 16.018355], [0.069361, -0.002631, 2.011371], [0.000915, 0.000107, 10.007277], [0.035108, 3.7e-05, 18.005071], [2.727078, 2.793871, 2.011379], [2.795585, 2.796607, 10.007277], [2.757845, 2.802005, 18.003913], [1.398588, 1.393975, 4.033058], [1.397647, 1.398846, 12.009468], [1.413488, 1.390766, 20.071739], [4.193873, 1.393288, 3.985795], [4.194147, 1.397654, 12.007998], [4.199537, 1.404722, 19.944114], [1.39783, 4.190465, 4.033059], [1.398853, 4.195346, 12.009468], [1.417254, 4.216997, 20.080561], [4.195545, 4.189799, 3.985801], [4.195353, 4.194154, 12.007998], [4.199672, 4.198523, 19.955318], [5.581954, 5.59126, 6.00808], [5.592085, 5.592893, 14.010188], [2.807507, 2.794754, 6.008078], [2.797415, 2.796393, 14.010188], [2.93331, 2.774471, 21.975178], [-0.013028, -0.035981, 0.010165], [0.0, 0.0, 8.005822], [0.002555, 0.001111, 16.006749], [2.7965, 2.7965, 8.005822], [2.794028, 2.798016, 16.006597], [0.004351, -0.001857, 4.008723], [0.0, 0.0, 12.008733], [-0.014067, 0.008764, 20.002391], [2.792083, 2.794642, 4.008721], [2.7965, 2.7965, 12.008733], [2.801353, 2.804751, 20.002092], [2.797012, 5.583083, 2.012483], [2.796553, 5.592997, 10.007277], [2.794628, 5.596885, 18.006618], [5.592406, 2.786577, 2.012594], [5.592947, 2.796497, 10.007277], [5.593493, 2.799795, 18.00335], [2.797952, -0.001242, 6.00832], [2.796447, 3e-06, 14.010188], [-0.001481, 2.795259, 6.00832], [5.3e-05, 2.796503, 14.010188], [0.007244, 2.816262, 21.977354], [1.419982, 1.413842, 23.807956], [1.316158, 1.479528, 31.409028], [1.269057, 1.538291, 39.146359], [4.201569, 1.381891, 24.146156], [4.112658, 1.316972, 31.956528], [4.054482, 1.27213, 39.679927], [4.206426, 1.408824, 0.107383], [1.494641, 4.270181, 23.7671], [1.480342, 4.276028, 31.409028], [1.52754, 4.334837, 39.146376], [4.275505, 4.151043, 24.13419], [4.276842, 4.113472, 31.956528], [4.335023, 4.068631, 39.679924], [4.183066, 4.205259, 0.107448], [0.341576, -0.016183, 25.895593], [0.390126, 0.03249, 33.616131], [0.360565, 0.094785, 41.340406], [2.470646, 2.823204, 25.891818], [2.406374, 2.82899, 33.616131], [2.435909, 2.891108, 41.340423], [1.277529, 1.514347, 28.073195], [1.316158, 1.479528, 35.823234], [1.229593, 1.576455, 43.496874], [4.073052, 1.272427, 27.558273], [4.112658, 1.316972, 35.275735], [4.032851, 1.258921, 43.047311], [1.524565, 4.30964, 28.092876], [1.480342, 4.276028, 35.823234], [1.567162, 4.373032, 43.496817], [4.325057, 4.066483, 27.580327], [4.276842, 4.113472, 35.275735], [4.356759, 4.055352, 43.047089], [5.420699, 5.60686, 21.981946], [5.206741, 5.539863, 29.754089], [5.202874, 5.56051, 37.482838], [5.321911, 5.605852, 45.212014], [3.185679, 2.729022, 29.754511], [3.186626, 2.76401, 37.482838], [3.067572, 2.809535, 45.212048], [0.01099, 0.034716, 23.956321], [0.0, 0.0, 31.682778], [0.006275, -0.085326, 39.411317], [2.785695, 2.836805, 23.951422], [2.7965, 2.7965, 31.682778], [2.790286, 2.71116, 39.411335], [2.809375, 2.760537, 0.010161], [-0.018533, 0.0939, 27.825393], [0.0, 0.0, 35.549485], [0.025494, -0.102946, 43.269616], [2.808331, 2.893692, 27.829832], [2.7965, 2.7965, 35.549485], [2.771098, 2.693623, 43.26966], [2.789537, 5.642474, 25.841604], [2.835055, 5.529684, 33.616131], [2.835627, 5.398909, 41.351324], [5.588272, 2.846571, 25.882294], [5.554445, 2.733184, 33.616131], [5.553687, 2.602184, 41.351498], [2.774888, 0.051698, 21.957157], [2.754959, 0.137985, 29.747887], [2.757945, 0.063316, 37.482838], [2.829477, -0.083209, 45.246537], [0.039054, 2.930289, 29.74669], [0.038555, 2.859816, 37.482838], [-0.033065, 2.713098, 45.247216]]}}, "run_times": ["r²SCAN relaxation of a strained layer in the DFT code, 4 runs (20 atoms): 16 to 87 s each on 16 vCPUs (AMD EPYC, Intel Xeon).", "r²SCAN bands and permittivity of a strained layer in the DFT code, 2 runs (20 atoms): 45 to 69 s each on 16 vCPUs (AMD EPYC, Intel Xeon).", "r²SCAN, HSE06, dielectric-dependent hybrid and spin–orbit levels of a strained layer in the DFT code, 2 runs (20 atoms): 82 to 96 s each on 16 vCPUs (AMD EPYC, Intel Xeon).", "r²SCAN relaxation of the superlattice (120 atoms): 347 s on 16 vCPUs (Intel Xeon)."]}